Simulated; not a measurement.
{"formula": "Cs2RbI3", "space_group": "P-3m1", "property": "effective masses", "method": {"name": "r²SCAN+rVV10 without spin–orbit coupling or phonons, as the bare bands' conductivity masses, averaged over each edge's carriers at 300 K", "program": "The DFT code and BoltzTraP2 26.3.1", "known_error": "In our tests against HSE06 with spin–orbit coupling, r²SCAN's mean masses were 8% off for the electrons of 12 semiconductors and 13% off for the holes of nine, which were mostly too light."}, "notes": ["A carrier's mass is the harmonic mean over directions.", "The distance to the next band is the least at one k-point, among the states within 0.1 eV of the edge.", "Spin–orbit coupling on its heavy atoms can change the masses markedly.", "The remaining notes are on the crystal's structure and ground state.", "The gap of a halide in r²SCAN+rVV10 is typically 25 to 35% too narrow, by our tests.", "With spin–orbit coupling a gap in r²SCAN+rVV10 is usually too narrow, so it needn't be nearer the real one than the gap without."], "structure": {"cell": {"a": 5.327, "c": 13.129}, "sites": [["Cs", "2d", "1/3", "2/3", 0.3269], ["Rb", "1a", 0, 0, 0], ["I", "1b", 0, 0, 0.5], ["I", "2d", "1/3", "2/3", 0.8465]], "relaxed_in": "r²SCAN+rVV10", "starting_structure": "a calculated one from the Open Quantum Materials Database"}, "values": {"electron_mass_mₑ": 0.35, "electron_masses_by_direction_mₑ": {"in the ab plane": 0.36, "along c": 0.35}, "electron_density_of_states_mass_mₑ": 0.35, "effective_density_of_conduction_states_at_300_K_per_cm3": 5.1e+18, "conduction_bottom_at": "Γ", "distance_to_the_next_conduction_band_eV": 1.07, "hole_mass_mₑ": 2.8, "hole_masses_by_direction_mₑ": {"in the ab plane": 2.7, "along c": 3.2}, "hole_density_of_states_mass_mₑ": 5.4, "effective_density_of_valence_states_at_300_K_per_cm3": 3.1e+20, "valence_top_at": "Γ", "distance_to_the_next_valence_band_eV": 0.0}, "ground_state": {"method": "r²SCAN+rVV10", "program": "dft", "energy_above_hull_meV_per_atom": 29, "magnetic_order": "none"}, "run_times": {"this_property": ["r²SCAN+rVV10 single point with band energies, 2 runs (6 atoms, 36 k-points): 6 s (bands at 13 k-points) and 11 s (bands at 31 k-points) on 4 vCPUs (Intel Xeon).", "r²SCAN+rVV10 single point with band energies, 4 runs (6 atoms, 36 k-points): from 13 s (bands at 222 k-points) to 18 s (bands at 320 k-points) on 16 vCPUs (Intel Xeon), summing to 61 s.", "BoltzTraP2, band interpolation and Boltzmann transport (6 atoms, 9 bands, 388 irreducible k-points): 13 s on 4 vCPUs (AMD EPYC).", "Together these used 18 vCPU-minutes."]}}